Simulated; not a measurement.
{"formula": "Mn2Ga5", "space_group": "P4/mbm", "property": "vacancy", "of": {"defect": "Ga vacancy", "site": ["Ga", "2c", 0, 0.5, 0.5], "charge": 0}, "method": {"name": "r²SCAN supercell, relaxed in a fixed cell", "program": "dft", "known_error": "In 25 pure metals the vacancy's energy was 0.3 eV from the measured one on average and up to 1.1 eV off; no alloy or metallic compound was checked, and of magnetic compounds only two oxides, whose O vacancies were 0.3 and 0.9 eV too high."}, "notes": ["It is in a ferromagnetic supercell of 56 atoms that repeats every 10.3 Å.", "In the compound the chemical potential of Ga is at most its element's, and wherever it is lower, the vacancy costs less by as much.", "An element's sites are numbered in the order in which the structure lists them.", "The remaining notes are on the crystal's structure and ground state.", "r²SCAN can give a metal moments that are too large, or that the real one lacks, and can choose the wrong order."], "caution": "The crystal's structure or ground state is in some doubt; see the notes after the results.", "structure": {"cell": {"a": 8.782, "c": 2.696}, "sites": [["Mn", "4g", 0.1793, 0.6793, 0], ["Ga", "2c", 0, 0.5, 0.5], ["Ga", "8j", 0.0639, 0.2064, 0.5]], "relaxed_in": "r²SCAN", "starting_structure": "a measured one from the Crystallography Open Database"}, "values": {"formation_energy_with_its_atom_put_in_its_element_eV": 0.91, "the_same_with_no_atom_moved_eV": 1.21, "element_as": "α-Ga (space group Cmce)", "change_of_net_moment_muB": -0.1}, "ground_state": {"method": "r²SCAN", "program": "dft", "energy_above_hull_meV_per_atom": 18, "magnetic_order": "ferromagnetic", "kind_of_order_is_decided_in_this_method": false}, "notes_on_the_results": {"notes": ["Of the sites that DFT relaxed, the cheapest is Ga1.", "Relaxing moves the nearest atoms: 4 Mn by 0.04 Å outwards on average; 6 Ga by 0.09 to 0.20 Å inwards.", "A learned potential (PET-OMat) gave DFT its first guesses. It also pushed the atoms around this vacancy to look for other minima, and the lowest that it reached in that way led DFT to the same energy as another starting structure. Also relaxed: Ga2, 0.19 eV higher (its largest move is Ga's 0.27 Å).", "The remaining notes are on the crystal's structure and ground state.", "The magnetic order is undecided, since the lowest states are too close to rank with confidence."]}, "run_times": {"this_property": ["The learned potential PET-OMat, relaxations of a supercell with a vacancy (55 atoms, 2 defect positions): 30 s on 16 vCPUs (Intel Xeon).", "r²SCAN relaxation in a fixed cell, 4 runs (3×3×3 k-mesh, spin-polarised): from 53 s (56 atoms, 4 steps) to 2.7 min (55 atoms, 7 steps) on 16 vCPUs, summing to 7.2 min.", "r²SCAN single point, 4 runs (spin-polarised): from 25 s (14 atoms, 768 k-points) to 2.5 min (55 atoms, 192 k-points) on 16 vCPUs (AMD EPYC), summing to 5.2 min.", "r²SCAN single point (14 atoms, 108 k-points, spin-polarised): 18 s on 4 vCPUs (AMD EPYC).", "Together these used 3.5 vCPU-hours.", "Its runs, timed or not, include those on the perfect crystal, but not any shared ones behind its element's energy."]}}